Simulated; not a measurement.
{"formula": "RbLaF4", "space_group": "Pnma", "property": "Bader charges", "method": {"name": "r²SCAN, with Bader's analysis of the density", "program": "our DFT code", "known_error": "In our tests on over 100 crystals, our DFT code's and VASP's mean charges of an element differed by 0.01 e in the median, and by about 0.3 e at most, in perchlorates, where our DFT code's match a calculation with all the electrons."}, "notes": ["A Bader charge is not an oxidation state: in a salt it's usually smaller, and in an alloy it also counts how the atoms share the space.", "Our own script averages the atoms' charges, and gives any maximum of the density on a bond between two like atoms of a non-metal or metalloid to those atoms.", "The remaining notes are on the crystal's structure and ground state.", "The gap of a halide in r²SCAN is typically 25 to 35% too narrow, by our tests."], "values": {"mean_charges_e": {"Rb": 0.9, "La": 2.37, "F": -0.82}, "mean_basin_volumes_Å3": {"Rb": 24.2, "La": 17.4, "F": 14.7}}, "structure": {"cell": {"a": 6.466, "b": 3.858, "c": 16.136}, "sites": [["Rb", "4c", 0.2237, 0.25, 0.2009], ["La", "4c", 0.2519, 0.25, 0.9413], ["F", "4c", 0.0957, 0.25, 0.8108], ["F", "4c", 0.1085, 0.25, 0.3692], ["F", "4c", 0.1344, 0.25, 0.5375], ["F", "4c", 0.4997, 0.25, 0.4436]], "relaxed_in": "r²SCAN", "starting_structure": "a measured one from the Crystallography Open Database"}, "ground_state": {"method": "r²SCAN", "program": "our DFT code", "energy_above_hull_meV_per_atom": 0, "magnetic_order": "none"}, "run_times": {"this_property": ["Our DFT code, r²SCAN single point with Bader charges (24 atoms, 100 k-points): 11 s on 16 vCPUs (AMD EPYC)."]}}